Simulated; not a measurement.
{"formula": "Ba2FeGe2O7", "space_group": "P-42_1m", "property": "relaxed structure and formation energy", "method": {"name": "r²SCAN+U (U = 2.5 eV on Fe)", "program": "dft", "known_error": "On oxides and halides with a U in our tests, it missed measured formation enthalpies by 0.03 eV per atom and volumes by 1% on average. Its competing phases and elements may have used any of our builds. Put on one zero, their energies agreed within 0.13 meV per atom in nine of ten, but about one magnetic run in fifty ended in another state."}, "notes": ["A learned potential took the relaxation's first steps, and DFT finished it. No distortion of lower symmetry was looked for, except any that an order of spins or orbitals brings, so the crystal may be unstable against one.", "The hull is built from a list of measured and predicted phases of these elements, in the same method. Most of those were relaxed by a learned potential and then loosely by DFT, which in a few left the potential's cell as it was.", "The energies of the metals with a U, and of O₂, F₂ and Cl₂, each have a shift that is fitted to measured formation enthalpies.", "A label such as O1 counts that element's sites, in the structure's order.", "The formation energy is relative to bcc Ba, Fe's fitted energy, diamond Ge and O₂'s fitted energy.", "Our list of phases has no other structure of this formula, so none was compared.", "In our tests on oxides, the gap in r²SCAN with a U missed measured ones by 0.5 eV on average, and was about as often too wide as too narrow.", "r²SCAN+U can choose the wrong magnetic order, or give one to a crystal that really has none."], "caution": "Some of these results are doubtful; see the notes after them.", "structure": {"cell": {"a": 8.516, "c": 5.493}, "sites": [["Ba", "4e", 0.1662, 0.6662, 0.4921], ["Fe", "2a", 0, 0, 0], ["Ge", "4e", 0.3615, 0.8615, 0.0351], ["O", "2c", 0, 0.5, 0.8419], ["O", "4e", 0.3642, 0.8642, 0.7209], ["O", "8f", 0.0793, 0.1879, 0.8187]], "relaxed_in": "r²SCAN+U (U = 2.5 eV on Fe)", "before_relaxation": {"source": "a calculated one from the Materials Project", "space_group": "P-42_1m", "cell": {"a": 8.526, "c": 5.508}, "sites": [["Ba", "4e", 0.1663, 0.6663, 0.4923], ["Fe", "2a", 0, 0, 0], ["Ge", "4e", 0.3616, 0.8616, 0.0304], ["O", "2c", 0, 0.5, 0.8446], ["O", "4e", 0.3654, 0.8654, 0.7163], ["O", "8f", 0.0791, 0.1869, 0.8248]]}}, "values": {"formation_energy_eV_per_atom": -2.419, "energy_above_hull_meV_per_atom": 0, "band_gap_eV": 1.89, "gap_is_direct": false, "least_direct_gap_eV": 1.91, "density_g_per_cm3": 4.9, "volume_Å3_per_atom": 16.6, "magnetic_order": "antiferromagnetic", "kind_of_order_is_decided_in_this_method": true, "net_moment_μB_per_formula_unit": 0.0, "dimensions_of_bonding": 3, "is_polar": false, "nearest_neighbours_Å": {"Ge–O": 1.73, "Fe–O": 2.0, "Ba–O": 2.7}, "neighbours": {"Ba": "8 O at 2.70 to 3.02 Å", "Fe": "4 O at 2.00 Å [FeO₄ tetrahedron, angles 104 to 120°]", "Ge": "4 O (1 at 1.73, 2 at 1.76 and 1 at 1.80 Å) [GeO₄ tetrahedron, angles 101 to 118°]", "O1": "2 Ge at 1.80 Å (136° apart) and 2 Ba at 2.77 Å", "O2": "1 Ge at 1.73 Å and 3 Ba (1 at 2.70 and 2 at 2.84 Å)", "O3": "1 Ge at 1.76 Å, 1 Fe at 2.00 Å (Ge–O–Fe 123°) and 2 Ba at 2.76 and 3.02 Å"}, "shortest_distances_of_other_pairs_Å": {"Fe–Ge": 3.3, "Ge–Ge": 3.34, "Ba–Ge": 3.44}, "lowest_mixture_of_other_formulas": [{"formula": "BaGeO3", "space_group": "C2/c", "share_of_atoms": 0.833, "formation_energy_eV_per_atom": -2.59, "structure_is_from": "OQMD"}, {"formula": "Fe3O4", "space_group": "Imma", "share_of_atoms": 0.146, "formation_energy_eV_per_atom": -1.65, "structure_is_from": "the Materials Project"}, {"formula": "Fe", "share_of_atoms": 0.021}], "energy_above_that_mixture_meV_per_atom": -20}, "notes_on_the_results": {"notes": ["Through its 8 O, Ba shares a face with 1 Ba, edges with 4 Ba and 3 Ge, and corners with 4 Fe and 3 Ge. Through its 4 O, Fe shares corners with 8 Ba and 4 Ge. Through its 4 O, Ge shares edges with 3 Ba, and corners with 3 Ba, 2 Fe and 1 Ge (Ge–O–Ge 136°).", "The relaxed crystal is itself among the listed phases, one from the Materials Project, and the Materials Project or the COD lists a sample in its space group.", "The lowest calculated mixture of competing phases rests on the fitted energy of Fe, with which that metal's compounds are usually off by 0.1 eV for each of its atoms, and seldom by over 0.3. Alloys and other metal-rich compounds of Fe are left out in r²SCAN+U, and one of them might lower the mixture.", "Occupations of the d shells' natural orbitals, out of 1 for each spin, with U = 2.5 eV on Fe: Fe, majority 1.00, 0.99 × 4 and minority 0.97, 0.12, 0.06 × 3.", "The electrons with a U may settle in several states, and this is the lowest that a search found in this cell.", "The band gap is indirect, from M to Γ. The least direct gap lies at Γ."]}, "run_times": {"relaxation_and_ground_state": ["r²SCAN+U single point, 8 runs (24 atoms, spin-polarised): from 19 s (16 k-points, light settings) to 34 s (24 k-points) on 4 vCPUs (AMD EPYC), summing to 3.9 min.", "r²SCAN+U single point, 6 runs (spin-polarised): from 14 s (48 atoms, 16 k-points, light settings) to 30 s (24 atoms, 90 k-points) on 16 vCPUs (AMD EPYC), summing to 2.1 min.", "r²SCAN+U search for the lowest filling of the orbitals, 2 runs (24 atoms, 8 k-points, spin-polarised, light settings): 20 s to 3.9 min each on 4 vCPUs (AMD EPYC).", "r²SCAN+U relaxation (24 atoms, 24 k-points, spin-polarised, 6 steps): 23 s on 16 vCPUs (AMD EPYC).", "r²SCAN+U single point (24 atoms, 24 k-points, light settings): 19 s on 4 vCPUs (AMD EPYC).", "r²SCAN+U single point with band energies, 2 runs (24 atoms, 90 k-points, spin-polarised): 24 s (bands at 6 k-points) and 25 s (bands at 27 k-points) on 16 vCPUs (AMD EPYC).", "Together these used 87 vCPU-minutes."]}}